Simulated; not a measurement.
{"formula": "Ba2MgS2Br2", "space_group": "I4/mmm", "property": "spin–orbit splittings at the band edges", "method": {"name": "r²SCAN with spin–orbit coupling", "program": "dft", "known_error": "In our tests on 11 semiconductors with no atom heavier than tellurium, r²SCAN's split-off energies were typically 5% under the measured ones (in Carrier and Wei, arXiv:cond-mat/0403409), while its gaps are usually too narrow, and its spin splittings have had only one test against measurement (Sakano et al., arXiv:1205.3005)."}, "notes": ["The bands, and so the gap, were made self-consistent with spin–orbit coupling, with no atom moved.", "The crystal has an inversion, which with time reversal keeps every level twofold, so no band's spins are split.", "Coordinates of k are in the reciprocal axes of the conventional cell.", "The remaining notes are on the crystal's structure and ground state.", "The gap in r²SCAN+rVV10 is typically 20 to 30% too narrow, by our tests."], "values": {"r²SCAN_gap_without_the_coupling_eV": 2.95, "r²SCAN_gap_with_the_coupling_eV": 2.95, "valence_top_at": "zone-boundary point k = (0.5, 0.5, 0)", "conduction_bottom_at": "zone-boundary point k = (0, 0, 1)", "valence_spin_splitting_meV": 0, "valence_spin_splitting_coefficient_α_eV_Å": 0, "conduction_spin_splitting_meV": 0, "conduction_spin_splitting_coefficient_α_eV_Å": 0}, "structure": {"cell": {"a": 4.938, "c": 16.582}, "sites": [["Ba", "4e", 0, 0, 0.3801], ["Mg", "2a", 0, 0, 0], ["S", "4c", 0, 0.5, 0], ["Br", "4e", 0, 0, 0.1797]], "relaxed_in": "r²SCAN+rVV10", "starting_structure": "a calculated one, made by putting other elements into a structure from the Materials Project or the Crystallography Open Database and relaxing it with the learned potential PET-OMat"}, "ground_state": {"method": "r²SCAN+rVV10", "program": "dft", "energy_above_hull_meV_per_atom": 22, "magnetic_order": "none"}, "notes_on_the_results": {"notes": ["Without the coupling, neither edge is a threefold level that lies clear of the other bands, so no split-off energy is given."]}, "run_times": {"this_property": ["r²SCAN single point, 2 runs (7 atoms): 5 s (75 k-points) and 14 s (243 k-points) on 4 vCPUs (Intel Xeon).", "r²SCAN single point with band energies, 2 runs (7 atoms, 75 k-points): 8 s (bands at 34 k-points) and 11 s (bands at 51 k-points) on 4 vCPUs (Intel Xeon).", "r²SCAN+SOC single point with band energies (7 atoms, 75 k-points, with a search for the band edges over many further k-points): 11 s on 16 vCPUs (Intel Xeon).", "Together these used 5.5 vCPU-minutes."]}}